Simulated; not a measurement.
{"formula": "Al2CO", "space_group": "I-42d", "property": "band gap under pressure", "method": {"name": "r²SCAN, from cells of slightly less and more volume with the shape and atoms relaxed, at 0 K", "program": "dft", "known_error": "In our tests of r²SCAN on nine mostly stiff crystals without moments, the gap's dE/d ln V was on average 1.0 eV from the measured one and its dE/dP 7 meV per GPa, though a soft crystal's error per GPa can be many times that."}, "notes": ["The remaining notes are on the crystal's structure and ground state.", "The gap in r²SCAN is typically 20 to 30% too narrow, by our tests."], "caution": "Some of these results are doubtful; see the notes after them.", "structure": {"cell": {"a": 4.413, "c": 9.179}, "sites": [["Al", "8d", 0.2392, 0.25, 0.125], ["C", "4a", 0, 0, 0], ["O", "4b", 0, 0, 0.5]], "relaxed_in": "r²SCAN", "starting_structure": "a calculated one from the Alexandria database"}, "values": {"gap_slope_with_pressure_meV_per_GPa": -6.1, "gap_slope_with_log_volume_eV": 1.02, "least_direct_gap_slope_with_log_volume_eV": 0.66, "hydrostatic_bulk_modulus_GPa": 167}, "ground_state": {"method": "r²SCAN", "program": "dft", "energy_above_hull_meV_per_atom": 102, "band_gap_eV": 2.32, "magnetic_order": "none"}, "notes_on_the_results": {"notes": ["With 2% less and more volume (steps of 0.02 in ln V), and the shape and atoms relaxed, the pressure changes by +3.46 and −3.20 GPa, which is a bulk modulus of 167 GPa. Each 1% of volume changes a by 0.37% and c by 0.26%.", "The r²SCAN gap changes by −21 meV when squeezed and by +20 meV when stretched, so dE/d ln V is 1.02 eV and dE/dP is −6.1 meV per GPa.", "The least direct gap changes by −14 meV when squeezed and by +13 meV when stretched, so its dE/d ln V is 0.66 eV and its dE/dP is −3.9 meV per GPa.", "A slope of under 1 eV in the volume is within the method's error, so even its sign is unsure.", "The remaining notes are on the crystal's structure and ground state.", "Another structure of this formula, one from the Materials Project in space group Pna2_1, lies 20 meV per atom below the crystal."]}, "run_times": {"this_property": ["r²SCAN relaxation in a fixed cell, 5 runs (8 atoms, 400 k-points): from 5 s (1 step) to 10 s (2 steps) on 4 vCPUs (AMD EPYC), summing to 37 s.", "r²SCAN single point with band energies, 3 runs (8 atoms, bands at 42 k-points): from 4 s (128 k-points) to 4 s (5×5×5 k-mesh) on 4 vCPUs (AMD EPYC), summing to 12 s.", "Together these used 3.3 vCPU-minutes."]}}